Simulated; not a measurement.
{"film": "amorphous Al₂SiO₅", "guest": "Cu", "charge": "+1", "method": "Plane-wave PAW DFT in our DFT code, at Γ, in fixed periodic cells with one added atom of the guest. Many starts were proposed by a learned potential, and r²SCAN found every structure here, with a cutoff of 330 eV, coarse grids and a held total spin. Energies are single points at those structures, with a free spin and the program's search for lower electronic states, in r²SCAN, r²SCAN+rVV10 and PBEsol at 570 eV, and in HSE06 and DD-PBE0 at 510 eV. (The cutoffs are smooth, and the program's warnings quote their upper ends, 10% higher.) Another method may prefer another site, spin or path than r²SCAN's. DD-PBE0 is PBE0 with 1/ε∞ of exact exchange, here 0.39. A full shell with a wide gap was tested for a magnetic state only in r²SCAN. There is no spin–orbit coupling, and no thermal or zero-point term. A cell's highest filled and lowest empty Kohn–Sham levels are given where they lie at the guest, shifted for its images, which can put them outside the gap.", "cells": "The film is modelled by 6 periodic cells, with no surface, which were chosen from 8 for a low energy, a wide gap and few dangling bonds. First the learned potential PET-MAD-S 1.6 quenched them from the melt at a median rate of about 70 K/ps, with springs to keep hot anions from pairing. r²SCAN, in an earlier build of our DFT code, then aged each by keeping whichever of over 100 local disturbances lowered it, and r²SCAN+rVV10 relaxed it to zero stress. This record uses 2 of them.", "check_against_measurements": "This film and charge haven't been checked. In the method's main check, which it missed, singly charged ions' barriers in SiO₂ and As₂Se₃ were about a quarter too low. Six looser comparisons were from 56% too low to 31% too high, and four disputed or doubtful measurements were missed by factors of 2 to 9.", "known_errors": "Cells' barriers scatter by a median 21% of their mean. A missed chain leaves a barrier too high, and a missed site too low. Searched twice as hard from another seed, 11 barriers under 2.8 eV moved by a mean of 7% (37% at worst). Higher ones are usually too high: 11 moved by a mean of 12% (39% at worst), mostly downwards. The RPA, at r²SCAN's structures, differed from 113 full shells' barriers by a mean of 4%, and VASP's r²SCAN from 14 barriers by 1%. In cells four times as large, 9 barriers at charge +1 moved by a mean of 1.4%, and 3 other saddles weren't found again. Real films have rarer and deeper traps, and other defects, than a few small cells do.", "film_alone": {"atoms_in_a_cell": {"Al": 28, "O": 70, "Si": 14}, "density_g_per_cm3": 2.85, "r²SCAN_permittivity_at_Γ_as_a_median_of_three_cells": {"static": 6.53, "optical": 2.55}, "gap_at_Γ_eV": {"r²SCAN": 4.64, "r²SCAN+rVV10": 4.55, "PBEsol": 3.92, "HSE06": 5.75, "DD-PBE0": 7.94}}, "definitions": "A cell's barrier is the highest top on the lowest chain of hops found that takes the guest from its lowest site to a site at least 10 Å away, and counts from the lowest site. The search, in r²SCAN, pulled the guest from the low sites in many directions, ran elastic bands between some of them, converged the saddles that mattered, and relaxed to both sides of each. The other methods were run only at the first site and r²SCAN's one or two highest tops, so they can miss their own highest. It's that atom's own barrier, with no field and no other defect. The charge is the whole cell's, and the barrier has no correction for its images. The film's strain energy is that of its atoms as they stand, with the guest taken away, over the untouched film. Its lasting change compares the last site with the first, each emptied and relaxed. Two of the film's atoms count as bonded up to 0.33 Å over their covalent radii's sum, unless both are Si, Ge, B or P and they share two or more N, O or C neighbours. A bond is listed as broken or made only if their distance also changes by over 0.5 Å, and a metal's contacts with metals, Si or Ge aren't listed.", "this_charge's_mean_energy_over_the_stablest_at_mid-gap_eV": {"r²SCAN": 0.0, "HSE06": 0.0}, "mean_barrier_eV": {"r²SCAN": 1.41, "r²SCAN+rVV10": 1.41, "PBEsol": 1.45, "HSE06": 1.37, "DD-PBE0": 1.41}, "methods_spread_percent_of_r²SCAN's": 6, "methods_agree_on_the_cells'_order": false, "rates": {"about": "log₁₀ of the rate a second of such a move, from each method's mean barrier, with an assumed prefactor of 10¹³ a second, no field, and the film and the charge unchanged. An error of 0.2 eV is 1.5 powers of ten at 400 °C.", "100 °C": {"r²SCAN": -6.0, "r²SCAN+rVV10": -6.0, "PBEsol": -6.6, "HSE06": -5.5, "DD-PBE0": -6.0, "r²SCAN's_slowest_and_fastest_cells": [-6.5, -5.6]}, "400 °C": {"r²SCAN": 2.4, "r²SCAN+rVV10": 2.4, "PBEsol": 2.1, "HSE06": 2.7, "DD-PBE0": 2.4, "r²SCAN's_slowest_and_fastest_cells": [2.2, 2.7]}}, "by_cell": {"cell 1": {"search": "719 pulls and 30 bands met 106 sites and 40 converged saddles, in 18,127 force calls, of which the last 3,619 gained little or nothing. It had gone on from a lower site that was found after it first ended.", "barrier_eV": {"r²SCAN": 1.38, "r²SCAN+rVV10": 1.38, "PBEsol": 1.38, "HSE06": 1.45, "DD-PBE0": 1.47, "RPA on r²SCAN's orbitals, at Γ only, with a screening cutoff of 400 eV": 1.47}, "r²SCAN": {"lowest_site": {"film's_bonds_changed": {"broken": {"Al–O": 3}, "made": {"Al–O": 2, "Si–O": 1}}, "neighbours_Å": "O 1.95, O 2.07, O 2.38", "guest's_Bader_charge_e": 0.76, "cell's_moment_μB": 0, "highest_filled_level": {"over_the_film's_valence_edge_eV": 1.74, "share_on_the_guest": 0.84}, "film's_strain_energy_eV": 0.55, "atoms_within_3.6_Å_of_the_guest_xyz": "O 0.67 -1.49 1.06; O -0.17 1.70 -1.16; O 2.12 0.40 -1.01; O -0.57 -1.04 -2.34; O -1.35 1.93 1.17; Si 1.41 1.64 -1.69; Al 0.85 -1.07 2.82; O -2.07 -2.34 0.31; Si -2.38 0.99 1.88; Si 2.08 -2.34 0.95; O -2.09 -0.53 2.50; O 1.13 2.44 2.11; Si 0.40 -2.37 -2.50; Al -1.11 3.31 0.12; O -0.06 -3.29 -1.22; O 0.03 0.44 3.50; O -3.42 0.33 0.79; O 3.29 -1.32 0.56"}, "highest_top": {"distance_from_the_lowest_site_Å": 5.3, "film's_bonds_changed_since_then": {"broken": {"Al–O": 4}, "made": {"Al–O": 1}}, "neighbours_Å": "O 1.89, O 1.94, O 2.26", "guest's_Bader_charge_e": 0.72, "cell's_moment_μB": 0, "highest_filled_level": {"over_the_film's_valence_edge_eV": 1.25, "share_on_the_guest": 0.82}, "film's_strain_energy_eV": 1.76, "atoms_within_3.6_Å_of_the_guest_xyz": "O 0.95 -0.98 -1.30; O -0.95 1.05 1.33; O -0.57 -2.04 0.77; O -2.23 0.00 -1.69; O 1.23 2.52 0.02; Al 0.00 2.63 1.18; Si 2.37 -0.30 -1.71; Al -2.53 0.15 1.59; O 2.09 -0.25 2.30; Al -0.84 -2.93 -0.68; Al -0.26 0.65 3.06; O -1.40 -0.80 2.82; O 3.26 0.14 -0.45; O -0.86 -2.22 -2.36; Si -0.87 -2.28 2.34; Si -1.51 -0.78 -2.95; Si -2.94 1.40 -1.23; O 0.78 2.16 2.68"}, "hops": [{"top_eV": 1.23, "neighbours_at_the_top_Å": "O 1.81, O 1.81, O 2.41, O 2.56", "next_site_eV": 0.42, "neighbours_there_Å": "O 1.87, O 1.92, O 2.25", "guest_moves_Å": 5.4, "film's_largest_move_Å": 0.6, "lesser_sites_passed": 3}, {"top_eV": 1.38, "neighbours_at_the_top_Å": "O 1.89, O 1.94, O 2.26", "next_site_eV": 0.53, "neighbours_there_Å": "O 1.89, O 1.95, O 2.25", "guest_moves_Å": 0.0, "film's_largest_move_Å": 1.6}, {"top_eV": 0.84, "neighbours_at_the_top_Å": "O 2.13, O 2.23, O 2.35, O 2.39, O 2.56", "next_site_eV": 0.44, "neighbours_there_Å": "O 1.92, O 2.03, O 2.15, O 2.50", "guest_moves_Å": 3.5, "film's_largest_move_Å": 0.8, "lesser_sites_passed": 4}, {"top_eV": 1.33, "neighbours_at_the_top_Å": "O 1.83, O 2.06, O 2.33, Si 2.35, O 2.56", "next_site_eV": 1.1, "neighbours_there_Å": "O 1.83, O 1.91, O 2.42", "guest_moves_Å": 2.2, "film's_largest_move_Å": 0.3}, {"top_eV": 1.33, "neighbours_at_the_top_Å": "O 2.03, O 2.20, O 2.30, O 2.37, Al 2.77", "next_site_eV": 0.13, "neighbours_there_Å": "O 1.84, O 1.85", "guest_moves_Å": 3.3, "film's_largest_move_Å": 0.7, "lesser_sites_passed": 1}, {"top_eV": 0.32, "neighbours_at_the_top_Å": "O 1.94, O 2.06, O 2.30", "next_site_eV": 0.12, "neighbours_there_Å": "O 1.86, O 1.89", "guest_moves_Å": 1.5, "film's_largest_move_Å": 0.2}], "film's_bonds_changed_at_the_end": {"broken": {"Al–O": 2, "Si–O": 1}, "made": {"Al–O": 3}}, "lasting_change_in_the_film_eV": 0.0}}, "cell 2": {"search": "198 pulls and 4 bands met 47 sites and 11 converged saddles, in 4,640 force calls, of which the last 3,862 gained little or nothing.", "barrier_eV": {"r²SCAN": 1.44, "r²SCAN+rVV10": 1.44, "PBEsol": 1.52, "HSE06": 1.3, "DD-PBE0": 1.36}, "r²SCAN": {"lowest_site": {"film's_bonds_changed": "none", "neighbours_Å": "O 1.86, O 1.87, O 2.21, O 2.51", "guest's_Bader_charge_e": 0.7, "cell's_moment_μB": 0, "highest_filled_level": {"over_the_film's_valence_edge_eV": 1.23, "share_on_the_guest": 0.78}, "film's_strain_energy_eV": 0.6, "atoms_within_3.6_Å_of_the_guest_xyz": "O -1.73 0.67 -0.06; O 1.65 -0.89 0.11; O 0.02 -0.98 -1.98; O 0.72 2.40 -0.06; Al 1.01 -2.45 0.67; Si -2.25 1.15 1.43; Al 1.57 -0.39 -2.58; Al -2.11 1.60 -1.52; Al 0.43 2.53 1.71; O -1.14 2.07 2.10; Si 3.15 -0.45 0.57; O -0.38 -3.22 0.02; O 0.92 -2.05 2.38; O -2.34 -0.14 2.36; O 2.38 1.09 -2.10; Al 2.51 2.28 -0.71; O -1.17 1.41 -2.95; O 3.31 1.17 0.42; Si -0.84 -2.12 -2.71"}, "highest_top": {"distance_from_the_lowest_site_Å": 9.6, "film's_bonds_changed_since_then": "none", "neighbours_Å": "O 2.11, O 2.17, O 2.47", "guest's_Bader_charge_e": 0.72, "cell's_moment_μB": 0, "highest_filled_level": {"over_the_film's_valence_edge_eV": 0.56, "share_on_the_guest": 0.87}, "film's_strain_energy_eV": 0.94, "atoms_within_3.6_Å_of_the_guest_xyz": "O 1.83 -0.07 -1.04; O -1.85 -0.94 0.63; O 1.38 2.00 0.47; O -0.43 0.50 2.59; Al -1.27 -0.97 2.31; Al 2.18 1.67 -1.06; Al -2.17 -1.81 -0.95; O -0.71 -2.63 -1.31; Si 2.63 -1.41 -0.60; O 0.06 -2.15 2.37; O 2.62 -1.57 1.00; O -2.91 1.31 -0.76; Al 1.75 -1.65 2.50; O -2.70 -0.63 -2.21; Si 0.68 3.39 0.96"}, "hops": [{"top_eV": 0.73, "neighbours_at_the_top_Å": "O 1.96, O 2.04, O 2.19", "next_site_eV": 0.24, "neighbours_there_Å": "O 1.84, O 1.87, O 2.45", "guest_moves_Å": 3.4, "film's_largest_move_Å": 0.4, "lesser_sites_passed": 1}, {"top_eV": 0.58, "neighbours_at_the_top_Å": "O 1.87, O 1.95, O 2.23", "next_site_eV": 0.33, "neighbours_there_Å": "O 1.97, O 2.07, O 2.13", "guest_moves_Å": 2.6, "film's_largest_move_Å": 0.4, "lesser_sites_passed": 1}, {"top_eV": 1.17, "neighbours_at_the_top_Å": "O 1.90, O 1.99, O 2.31", "next_site_eV": 0.62, "neighbours_there_Å": "O 1.92, O 1.92, O 2.27", "guest_moves_Å": 3.0, "film's_largest_move_Å": 0.3}, {"top_eV": 1.44, "neighbours_at_the_top_Å": "O 2.11, O 2.17, O 2.47", "next_site_eV": 1.27, "neighbours_there_Å": "O 1.97, O 2.03", "guest_moves_Å": 3.0, "film's_largest_move_Å": 0.4, "lesser_sites_passed": 1}], "film's_bonds_changed_at_the_end": "none", "lasting_change_in_the_film_eV": 0.0}}}, "doubts": ["Some of these results are doubtful; see the notes after them."], "notes_on_the_results": {"doubts": ["In the single step over the highest top in cell 1, one of the film's atoms moves 1.6 Å, and the guest only 0.0 Å. That may be what frees the guest, or a lower chain may avoid it."]}, "run_times": ["further relaxations at one charge, in r²SCAN at the searches' cutoff, in our DFT code, 2 runs (113 atoms): 593 to 1,030 s each on 16 vCPUs (AMD EPYC 9755).", "a stretch of the search for hops, in r²SCAN at the searches' cutoff, in our DFT code, 3 runs (113 atoms): 5,135 to 5,840 s each on 16 vCPUs (AMD EPYC, AMD EPYC 9755, Intel Xeon 6975P-C).", "bands that could complete a lower chain, in r²SCAN at the searches' cutoff, in our DFT code, 3 runs (113 atoms): 24 to 39 s each on one H100.", "relaxations of the film with the guest taken out, in r²SCAN at the searches' cutoff, in our DFT code, 3 runs (112 atoms): 98 to 426 s each on 4 vCPUs (AMD EPYC 9755, Intel Xeon).", "a stretch of the search for hops, in r²SCAN at the searches' cutoff, in our DFT code (113 atoms): 778 s on one H100.", "single points in r²SCAN, with the search for lower states, in our DFT code, 6 runs (112 to 113 atoms): 122 to 476 s each on 8 vCPUs (AMD EPYC 9755, Intel Xeon).", "single points in r²SCAN, then r²SCAN+rVV10, then PBEsol, with the search for lower states, in our DFT code, 5 runs (113 atoms): 93 to 224 s each on 8 vCPUs (AMD EPYC, AMD EPYC 9755, Intel Xeon).", "single points in HSE06, then DD-PBE0, with the search for lower states, in our DFT code, 5 runs (113 atoms): 15 to 23 s each on one H100.", "single point with r²SCAN, then the RPA, in our DFT code, 3 runs (113 atoms): 36 to 41 s each on one H100."]}